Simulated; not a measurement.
{"formula": "Na2PtF6", "space_group": "P4_2/mnm", "property": "electric field gradients and quadrupole couplings", "method": {"name": "r²SCAN", "program": "dft", "known_error": "In our tests on 74 crystals, 83 quadrupole couplings of various elements lay typically 10% from the measured ones, and within 25% four times in five, though small ones can be far off."}, "notes": ["The gradients are for atoms at rest. Vzz is the tensor's principal value of largest size. A coupling is the size of eQVzz/h, for the isotope's tabulated quadrupole moment Q (Stone, IAEA, INDC(NDS)-0833, 2021). A site's number counts its element's sites in the structure's order.", "Spin–orbit coupling is left out, which can move the gradients at and beside Pt. In our tests it moved some heavy elements' by next to nothing, and Bi's in Bi₂Se₃ by over half.", "The remaining notes are on the crystal's structure and ground state.", "In our tests on compounds of Rh, Ir, Pd, Pt or Au with oxygen or a halogen, the gap in r²SCAN was typically 30 to 50% narrower than HSE06's, which may itself be too wide.", "With spin–orbit coupling a gap in r²SCAN is usually too narrow, so it needn't be nearer the real one than the gap without."], "structure": {"cell": {"a": 4.991, "c": 10.036}, "sites": [["Na", "4e", 0, 0, 0.3358], ["Pt", "2a", 0, 0, 0], ["F", "4f", 0.2756, 0.2756, 0], ["F", "8j", 0.3168, 0.3168, 0.3551]], "relaxed_in": "r²SCAN", "starting_structure": "a calculated one from the Alexandria database"}, "values": {"sites": {"Na": {"Vzz_1e21_V_per_m2": 0.4, "asymmetry": 0.53, "Vzz_axis": "at right angles to c", "isotope": "23Na", "quadrupole_coupling_size_MHz": 1.01, "highest_NQR_line_MHz": 0.529}, "Pt": {"Vzz_1e21_V_per_m2": null}, "F1": {"Vzz_1e21_V_per_m2": 21.6, "asymmetry": 0.1}, "F2": {"Vzz_1e21_V_per_m2": 21.3, "asymmetry": 0.09}}}, "ground_state": {"method": "r²SCAN", "program": "dft", "energy_above_hull_meV_per_atom": 0, "magnetic_order": "none"}, "notes_on_the_results": {"notes": ["In 10²¹ V/m², Vzz comes out as +3.1 (asymmetry 0.24) at Pt. That isn't given as a value, since it's what is left of large parts that cancel, on which our codes have disagreed."]}, "run_times": {"this_property": ["r²SCAN single point with electric field gradients (18 atoms, 144 k-points): 14 s on 4 vCPUs (Intel Xeon)."]}}